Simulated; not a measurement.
{"formula": "Y3Ga5O12", "space_group": "Ia-3d", "property": "effective masses", "method": {"name": "r²SCAN without spin–orbit coupling or phonons, as the bare bands' conductivity masses, averaged over each edge's carriers at 300 K", "program": "The DFT code and BoltzTraP2 26.3.1", "known_error": "We have no test on bands as narrow as its holes', whose masses depend strongly on the functional, and whose real carriers often hop as small polarons, while in our tests the electrons' masses of 12 semiconductors were 8% off HSE06's."}, "notes": ["The distance to the next band is the least at one k-point, among the states within 0.1 eV of the edge.", "The remaining notes are on the crystal's structure and ground state.", "The gap in r²SCAN is typically 20 to 30% too narrow, by our tests."], "caution": "Some of these results are doubtful; see the notes after them.", "structure": {"cell": {"a": 12.282}, "sites": [["Y", "24c", 0.125, 0, 0.25], ["Ga", "16a", 0, 0, 0], ["Ga", "24d", 0.375, 0, 0.25], ["O", "96h", 0.0276, 0.0552, 0.6499]], "relaxed_in": "r²SCAN", "starting_structure": "a measured one from the Crystallography Open Database"}, "values": {"electron_mass_mₑ": 0.35, "electron_density_of_states_mass_mₑ": 0.35, "effective_density_of_conduction_states_at_300_K_per_cm3": 5.1e+18, "conduction_bottom_at": "Γ", "distance_to_the_next_conduction_band_eV": 1.08, "hole_mass_mₑ": 5.8, "hole_density_of_states_mass_mₑ": 14, "effective_density_of_valence_states_at_300_K_per_cm3": 1.4e+21, "valence_top_at": "Γ", "distance_to_the_next_valence_band_eV": 0.0}, "ground_state": {"method": "r²SCAN", "program": "dft", "energy_above_hull_meV_per_atom": 0, "magnetic_order": "none"}, "notes_on_the_results": {"notes": ["Six bands meet at the valence top.", "A check of the slopes at some points suggests that the interpolation makes the holes about 9% too heavy."]}, "run_times": {"this_property": ["r²SCAN single point with band energies, 3 runs (80 atoms, 3×3×3 k-mesh): from 4 s (bands at 8 k-points) to 10 s (bands at 320 k-points) on one H100 GPU, summing to 17 s.", "r²SCAN single point with band energies, 3 runs (80 atoms, 3×3×3 k-mesh): from 19 s (bands at 1 k-point) to 1.7 min (bands at 11 k-points) on 4 vCPUs, summing to 2.6 min.", "r²SCAN single point with band energies, 2 runs (80 atoms, 3×3×3 k-mesh): 41 s (bands at 41 k-points) and 4.6 min (bands at 320 k-points) on 16 vCPUs.", "BoltzTraP2, band interpolation and Boltzmann transport (80 atoms, 25 bands, 90 irreducible k-points): 6 s on 4 vCPUs (AMD EPYC).", "Together these used 95 vCPU-minutes and 17 s of an H100."]}}